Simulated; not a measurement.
{"what": "the N 1s, Hf 4f, Ti 2p and O 1s XPS lines at a defect", "defect": "interstitial N", "place": "1.4 Å from the electrode's outer plane at interface 1", "stack": "monoclinic HfO₂(001) between TiN(111) electrodes", "series": ["XPS lines: Interstitials at interface 1, in a stack of monoclinic HfO₂(001) between TiN(111) electrodes, by the element", "XPS lines: Interstitial N at the interface, for monoclinic HfO₂ between electrodes, by the electrode"], "model": "The clean cell has 356 atoms and an area of 159 Å², with sides of 15.3 and 10.4 Å. It repeats the electrode and the oxide with no vacuum, so it's a shorted capacitor with two interfaces, whose outer planes of metal are 18.3 Å apart. The electrode is 7 atomic planes of rock-salt TiN(111), ending in Ti. It's strained by +2.5% and 0.0% in the plane, to fit the oxide, which has r²SCAN's lattice. The oxide has its exact formula, with no further oxygen for the electrode. From interface 1 to 2, its planes of 12 cations have 12, 24, 24, 24, 24, 24 and 12 O atoms before, between and after them. The learned potential PET-MAD annealed its faces from 2200 K, with springs that kept the electrode whole and the layers from mixing. r²SCAN took the lowest of 3 such stacks, tried 28 local disturbances on it (none of the last round lowered it by over 0.06 eV), and relaxed its atoms and period. It is one model, and a real interface has many structures.", "method": "XPS binding energies by ΔSCF in VASP 6.6.1, with plane waves to 420 eV and PAW potentials, in the meta-GGA r²SCAN, the meta-GGA LAK and the GGA PBEsol, each self-consistent. A binding energy is the total energy with one core electron taken from one atom, less the ground state's, with the atoms held. The valence electrons relax about the hole. The hole is spherical and has no spin, and the other core electrons are frozen, so there are no multiplets, spin–orbit splittings, satellites or widths. The structures were relaxed beforehand in our DFT code's r²SCAN. The runs have the one k-point (¼, ¼, 0), 0.2 eV of Gaussian smearing and no spin. The electron goes to the Fermi level, so the cell stays neutral. The hole's periodic images are removed by this study's own model of a Gaussian charge between grounded plates, with the oxide's calculated optical permittivity. The metal's electrons screen the hole, partly on its own atom, whose gain is counted in the bands within about 1 eV of the Fermi level. Holes are made only in the metal and within about 5.5 Å of it, since in so small a cell a further one and its images can pull the oxide's conduction band down to the Fermi level. The defect has the lowest form that a search found near its site, from starts that were built by rule or proposed by learned potentials. It's named as it was built, and its bonds show what it became. Only a few of the added and near atoms have a hole. Most near ones were picked for a bond to an added atom or for the largest change of their potential in our DFT code, so they aren't typical. The Fermi level sets its charge. Its own images are removed by that model too, with the static permittivity and a charge that is fitted to the far atoms' levels. The PAW files are Hf_sv_GW, N, O and Ti_sv. Where mixing didn't settle, a run went on by direct minimisation, and any error from FEXCP is that first try's.", "known_errors": "Against measurements, this study's HSE06 values (r²SCAN's at metals) were off on average by 0.32 eV (28.4%) in 55 shifts of atoms at interfaces or defects (with the right sign in 50 of the 51 of 0.3 eV or more), 0.33 eV (12.1%) in 16 shifts between layers (with the right sign in 16 of the 16 of 0.3 eV or more) and 0.42 eV (42% of a typical shift of 1 eV) in 38 lines counted from another element's or from a metal's Fermi level. Our marks are 25% with nine right signs in ten for each of the first two groups, and 0.5 eV for the third. By those, the first misses. Without GeO₂'s values, whose miss led us to change Ge's PAW file, the first group was 0.29 eV (26.6%) off, and the first misses. 49 more measured values have no calculated one. A measured peak's assignment to a bonding is itself often inferred, and some were measured on another shell, as Ga's and Ge's 3d. Of the shifts in the first two groups, O's 12 were 0.50 eV (32.1%) off. As a test of the frozen core, HSE06's shifts between gas molecules were set against all-electron ΔSCF in PySCF: N 1s was, on average over 5 shifts, 0.07 eV (2%) off; Hf 4f was, on average over 3 shifts, 0.29 eV (21%) too large; Ti 2p was, in one shift, 0.29 eV (7%) too large; O 1s was, on average over 15 shifts, 0.02 eV (1%) off. The oxide's binding energies include this model's interface dipole, and are probably too high: against 18 measurements, such stacks' barriers for electrons in our DFT code's HSE06 were 0.8 eV off on average (25%) with oxidised interfaces and 1.3 eV (42%) with stoichiometric ones, mostly too low. In r²SCAN, in two stacks on Ru, a 4 × 4 mesh of k-points lowered the metal's line by 0.12 to 0.13 eV, which can be most of a metal atom's shift, and six of the oxide's by up to 0.06 eV (6% of a shift of 1 eV). In four stacks, twice the area moved eight of the oxide's lines by −0.07 to +0.12 eV. It raised most those whose hole draws part of an electron into the oxide, as happens where the barrier is low. ", "notes": ["No value is given where the hole and its periodic images pull an empty level of the oxide down to the Fermi level, and so draw electrons from the metal, which sudden photoemission need not do. That is so in r²SCAN, LAK and PBEsol for Hf199 in the clean stack, Hf196 in the clean stack and Hf299 in the clean stack.", "A hole within 3.5 Å of the metal can take much of an electron from it. Its value is then that of this well-screened state, which lies up to about 1 eV under the poorly screened one, may hold only part of the line's intensity, and doesn't count in a mean line. That is so in r²SCAN, LAK and PBEsol for Hf159 in the clean stack and Hf159 with the defect."], "conventions": "A shift is positive where the binding energy is higher, and counts from a layer's mean line in the clean stack: N 1s and Ti 2p from that of the electrode and Hf 4f and O 1s from that of the monoclinic HfO₂(001). A mean line is that of the layer's regular inner atoms, with their mean initial state and the mean screening of up to three of them. In the oxide they are those 3 to 5.5 Å from the metal, which screens them more than it would a thick film, and so unevenly that this zero is uncertain by a few tenths of an eV. A shift's initial-state part is that of the core's Kohn–Sham level in the ground state, and its final-state part is the rest, which comes from how the hole is screened. Each binding energy is calculated as a difference from the same line in a gas, and put on an absolute scale by the measured N 1s at 405.56 eV in NH₃ (as given in Huang, J. Chem. Theory Comput., 20, 7990, 2024), Ti 2p₃/₂ at 465.4 eV in TiCl₄ (as given in Kahk, Faraday Discuss., 236, 364, 2022) and O 1s at 539.9 eV in H₂O (as given in Huang, J. Chem. Theory Comput., 20, 7990, 2024). A shift uses no measured value. Bader charges are our DFT code's, in r²SCAN, without the hole. Atoms keep their numbers in the clean stack. A depth counts from the plane that divides two layers, which an interface's own atoms can lie on either side of. Added atoms follow the last. A change is an atom's binding energy with the defect, less its own in the clean stack. Places in Å count from the defect's centre, with z across the layers.", "mean_lines_of_the_clean_stack": [{"line": "Ti 2p", "layer": "electrode", "inner_atoms": 40, "of_which_a_hole_counts_in_the_mean": 1, "shift_eV": "the zero", "Ti 2p₃/₂ binding energy from the Fermi level, eV": {"r²SCAN": 455.21, "LAK": 455.08, "PBEsol": 455.64}, "standard_deviation_of_their_initial_state_shifts_in_PBEsol_eV": 0.05}, {"line": "N 1s", "layer": "electrode", "inner_atoms": 20, "of_which_a_hole_counts_in_the_mean": 1, "shift_eV": "the zero", "N 1s binding energy from the Fermi level, eV": {"r²SCAN": 397.08, "LAK": 397.0, "PBEsol": 397.33}, "standard_deviation_of_their_initial_state_shifts_in_PBEsol_eV": 0.04}, {"line": "Hf 4f", "layer": "monoclinic HfO₂(001)", "inner_atoms": 24, "of_which_a_hole_counts_in_the_mean": 0, "shift_eV": "the zero", "standard_deviation_of_their_initial_state_shifts_in_PBEsol_eV": 0.17}, {"line": "O 1s", "layer": "monoclinic HfO₂(001)", "inner_atoms": 47, "of_which_a_hole_counts_in_the_mean": 3, "shift_eV": "the zero", "O 1s binding energy from the Fermi level, eV": {"r²SCAN": 531.49, "LAK": 531.45, "PBEsol": 531.56}, "standard_deviation_of_their_initial_state_shifts_in_PBEsol_eV": 0.31, "part of the line that is screening by the other layers, in the continuum model, eV": -0.37}], "the_same_atoms_in_the_clean_stack": [{"atom": "Hf159", "place": "2.7 Å into the monoclinic HfO₂(001) from the electrode's outer plane at interface 1", "bonds_angstrom": {"O166": 2.023, "O146": 2.146, "O175": 2.17, "O182": 2.188, "O147": 2.356, "O183": 2.371}, "bader_charge": 2.1, "Hf 4f binding energy from the Fermi level, less that of gaseous HfF₄ from the vacuum, eV": {"r²SCAN": -9.06, "LAK": -8.93, "PBEsol": -8.94}, "its_gain_of_electrons_with_the_hole_in_r²SCAN": 0.63}, {"atom": "Ti125", "place": "in the electrode's outer plane at interface 1", "bonds_angstrom": {"N108": 2.074, "N105": 2.082, "N104": 2.108, "O146": 2.227, "Hf158": 3.095}, "bader_charge": 1.3, "Ti 2p shift, eV": {"r²SCAN": -0.63, "LAK": -0.6, "PBEsol": -0.64}, "parts_of_PBEsol's_shift_eV": {"initial_state": -0.59, "final_state": -0.05}, "Ti 2p₃/₂ binding energy from the Fermi level, eV": {"r²SCAN": 454.58, "LAK": 454.48, "PBEsol": 455.0}}, {"atom": "O147", "place": "1.4 Å outside the electrode's outer plane at interface 1", "bonds_angstrom": {"Hf153": 2.109, "Ti124": 2.123, "Ti121": 2.22, "Hf159": 2.356, "Ti140": 2.376}, "bader_charge": -1.48, "O 1s shift, eV": {"r²SCAN": 0.17, "LAK": 0.17, "PBEsol": 0.16}, "parts_of_PBEsol's_shift_eV": {"initial_state": 0.73, "final_state": -0.57}, "O 1s binding energy from the Fermi level, eV": {"r²SCAN": 531.66, "LAK": 531.62, "PBEsol": 531.72}}], "with_the_defect": [{"place": "1.4 Å outside the electrode's outer plane at interface 1", "new_bonds_angstrom": {"Ti121–N357": 2.34, "Ti122–N357": 2.18, "Ti125–N357": 2.11, "Hf158–N357": 2.14, "Hf159–N357": 2.17}, "atoms_with_a_hole": [{"atom": "N357", "which": "added", "place": "1.4 Å outside the electrode's outer plane at interface 1", "bonds_angstrom": {"Ti125": 2.113, "Hf158": 2.143, "Hf159": 2.166, "Ti122": 2.181, "Ti121": 2.343}, "bader_charge": -1.85, "N 1s shift, eV": {"r²SCAN": 0.25, "LAK": 0.26, "PBEsol": 0.19}, "parts_of_PBEsol's_shift_eV": {"initial_state": 0.08, "final_state": 0.11}, "N 1s binding energy from the Fermi level, eV": {"r²SCAN": 397.33, "LAK": 397.26, "PBEsol": 397.53}}, {"atom": "Hf159", "which": "bonded to the added N", "place": "2.7 Å into the monoclinic HfO₂(001) from the electrode's outer plane at interface 1", "bonds_angstrom": {"O166": 2.049, "N357": 2.166, "O175": 2.17, "O147": 2.17, "O146": 2.197, "O183": 2.218, "O182": 2.233}, "bader_charge": 2.58, "Hf 4f binding energy from the Fermi level, less that of gaseous HfF₄ from the vacuum, eV": {"r²SCAN": -8.72, "LAK": -8.55, "PBEsol": -8.72}, "its_gain_of_electrons_with_the_hole_in_r²SCAN": 0.71, "change_eV": {"r²SCAN": 0.34, "LAK": 0.38, "PBEsol": 0.23}, "parts_of_PBEsol's_change_eV": {"initial_state": 0.1, "final_state": 0.13}}, {"atom": "Ti125", "which": "bonded to the added N", "place": "in the electrode's outer plane at interface 1", "bonds_angstrom": {"N104": 2.047, "N108": 2.055, "N105": 2.074, "N357": 2.113, "O146": 2.228}, "bader_charge": 1.57, "Ti 2p shift, eV": {"r²SCAN": -0.51, "LAK": -0.51, "PBEsol": -0.52}, "parts_of_PBEsol's_shift_eV": {"initial_state": -0.45, "final_state": -0.07}, "Ti 2p₃/₂ binding energy from the Fermi level, eV": {"r²SCAN": 454.69, "LAK": 454.58, "PBEsol": 455.12}, "change_eV": {"r²SCAN": 0.11, "LAK": 0.1, "PBEsol": 0.13}, "parts_of_PBEsol's_change_eV": {"initial_state": 0.13, "final_state": 0.0}}, {"atom": "O147", "which": "3.1 Å from the defect's centre", "place": "1.4 Å outside the electrode's outer plane at interface 1", "bonds_angstrom": {"Hf153": 2.145, "Ti124": 2.149, "Hf159": 2.17, "Ti121": 2.311, "Ti140": 2.417}, "bader_charge": -1.48, "O 1s shift, eV": {"r²SCAN": 0.3, "LAK": 0.31, "PBEsol": 0.26}, "parts_of_PBEsol's_shift_eV": {"initial_state": 0.81, "final_state": -0.55}, "O 1s binding energy from the Fermi level, eV": {"r²SCAN": 531.8, "LAK": 531.76, "PBEsol": 531.82}, "change_eV": {"r²SCAN": 0.13, "LAK": 0.15, "PBEsol": 0.1}, "parts_of_PBEsol's_change_eV": {"initial_state": 0.08, "final_state": 0.02}}], "near_atoms_angstrom": {"N357": [0.0, 0.0, 0.0], "Ti125": [1.21, -0.86, -1.51], "Hf158": [1.74, 0.78, 0.98], "Hf159": [-0.16, -1.73, 1.29], "Ti122": [-0.29, 1.64, -1.41], "Ti121": [-1.73, -0.78, -1.37], "O166": [-1.72, -0.58, 1.95], "O182": [0.87, -0.3, 2.65], "O145": [1.25, 2.52, -0.21], "O146": [1.23, -2.63, -0.15], "N105": [1.24, 0.91, -2.6], "O148": [-1.66, 2.54, -0.01], "Hf154": [-2.49, 1.16, 1.34], "N104": [-0.32, -1.72, -2.56], "O147": [-1.68, -2.63, 0.02], "N101": [-1.86, 0.92, -2.57], "O142": [-3.44, 0.15, -0.16]}, "PBEsol's initial-state changes of the near atoms' lines, with no hole, eV": {"Ti125 2p": 0.13, "Hf158 4f": 0.12, "Hf159 4f": 0.1, "Ti122 2p": 0.14, "Ti121 2p": 0.17, "O166 1s": -0.18, "O182 1s": -0.17, "O145 1s": 0.04, "O146 1s": -0.05, "N105 1s": 0.02, "O148 1s": -0.1, "Hf154 4f": 0.16, "N104 1s": 0.05, "O147 1s": 0.08, "N101 1s": 0.02, "O142 1s": -0.11}}], "agreement_of_the_functionals_on_the_changes": {"margin": 0.1, "all methods": {"on_each_atom's_sign": {"agree": 1, "disagree": 0, "too_close_to_tell": 2}, "on_each_pair's_order": {"agree": 1, "disagree": 0, "too_close_to_tell": 2}}, "LAK against r²SCAN": {"on_each_atom's_sign": {"agree": 2, "disagree": 0, "too_close_to_tell": 1}, "on_each_pair's_order": {"agree": 2, "disagree": 0, "too_close_to_tell": 1}, "mean_difference": 0.0167, "mean_absolute_difference_as_percent_of_the_mean_size": 12.1, "mean_absolute_difference_in_changes_between_atoms_as_percent_of_their_mean_size": 21.7}, "PBEsol against r²SCAN": {"on_each_atom's_sign": {"agree": 2, "disagree": 0, "too_close_to_tell": 1}, "on_each_pair's_order": {"agree": 1, "disagree": 0, "too_close_to_tell": 2}, "mean_difference": -0.04, "mean_absolute_difference_as_percent_of_the_mean_size": 27.6, "mean_absolute_difference_in_changes_between_atoms_as_percent_of_their_mean_size": 56.5}}, "median minutes for one hole on 32 CPUs, with each functional starting from the last one's orbitals": {"PBEsol": 33.2, "r²SCAN": 25.5, "LAK": 29.1}, "run_times": ["single points of the ground state in VASP, in PBEsol, then r²SCAN, then LAK, 2 runs (356 to 357 atoms): 4,106 to 5,156 s each on 32 vCPUs (AMD EPYC).", "single points with a core hole in VASP, in PBEsol, then r²SCAN, then LAK, 15 runs (356 to 357 atoms): 3,620 to 15,131 s each on 32 vCPUs (AMD EPYC, Intel Xeon)."]}